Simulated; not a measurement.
{"formula": "Ti6Fe5Ge", "space_group": "Immm", "property": "orbital make-up of the electronic states", "method": {"name": "r²SCAN, with Löwdin's projections of the states", "program": "our DFT code", "known_error": "In our tests on 61 crystals, our DFT code and VASP agreed within 0.05 eV on a centre and 1 point on a share nine times in ten, but another choice of orbitals often changes a share by 10 to 60% of itself, and typically moves a centre by 0.1 eV, or by 0.3 for an early metal's d and 0.7 for a metal's p."}, "notes": ["Our DFT code projects the states on free atoms' orbitals, made orthogonal by Löwdin's method, and our own script averages over energy, so counts and shares are approximate.", "A shell's centre is the mean energy of the middle 80% of its filled states, over all its element's atoms, and its marks are the means around their 10% and 90% points. Its count includes its share of the bonds, so a formally empty shell has one too.", "Energies are from the Fermi level, and states are counted down to −12 eV, or −17 for Ti 3d, Ge 4s and Ge 4p. A shell may have gaps between its marks, so its centre is a mean and needn't be a level. Weight in a distant band can pull a mark far out, and the centre too.", "Densities of states are of both spins, and are converged to about 5%, except beside narrow peaks and in dips. Those at the Fermi level are averaged over about 0.1 eV, so beside a steep edge they take in its tail.", "The rest of the states lies in shells that aren't named, such as most elements' outer s, or in no orbital, as between the atoms. Most metals' empty p shells aren't projected on, so their neighbours' counts and shares take in part of that weight.", "The remaining notes are on the crystal's structure and ground state.", "r²SCAN puts the magnetic metals Cr, Fe and Co too low in energy beside many of their compounds, so one that has been made can seem unstable, most of all where that element is among its competing phases.", "r²SCAN can give a metal moments that are too large, or that the real one lacks, and can choose the wrong order."], "values": {"filled_shells": {"Ti 3d": {"electrons_per_atom": 2.9, "centre_eV": -1.94, "lower_mark_eV": -3.8, "upper_mark_eV": -0.5}, "Fe 3d": {"electrons_per_atom": 6.9, "centre_eV": -2.06, "lower_mark_eV": -3.4, "upper_mark_eV": -0.7}, "Ge 4s": {"electrons_per_atom": 1.4, "centre_eV": -9.46, "lower_mark_eV": -10.1, "upper_mark_eV": -4.9}, "Ge 4p": {"electrons_per_atom": 3.4, "centre_eV": -3.5, "lower_mark_eV": -5.4, "upper_mark_eV": -1.0}}, "states_at_the_fermi_level_per_eV_per_atom": 0.46, "mean_states_per_eV_per_atom_in_ranges_from_the_fermi_level": {"−1.5 to 0 eV": 1.13, "−0.3 to 0 eV": 0.66, "0 to 0.3 eV": 0.44, "0 to 1.5 eV": 0.78}, "shares_at_the_fermi_level_percent": {"Fe 3d": 41, "Ti 3d": 39, "Ge 4p": 2, "the rest": 16}, "states_at_the_fermi_level_per_eV_per_atom_of_its_element": {"Ti 3d": 0.36, "Fe 3d": 0.46, "Ge 4s": 0.014, "Ge 4p": 0.13}}, "structure": {"cell": {"a": 4.278, "b": 6.091, "c": 12.826}, "sites": [["Ti", "4g", 0, 0.2377, 0], ["Ti", "8l", 0, 0.2545, 0.3294], ["Fe", "2b", 0, 0.5, 0.5], ["Fe", "4i", 0, 0, 0.1676], ["Fe", "4j", 0.5, 0, 0.3383], ["Ge", "2c", 0.5, 0.5, 0]], "relaxed_in": "r²SCAN", "starting_structure": "a calculated one from the Alexandria database"}, "ground_state": {"method": "r²SCAN", "program": "our DFT code", "energy_above_hull_meV_per_atom": 48, "magnetic_order": "ferrimagnetic"}, "notes_on_the_results": {"notes": ["Within 1.5 eV of the Fermi level the density of states, per eV and atom and averaged over about 0.1 eV, is highest (1.55) at −1.25 eV. Within 1.5 eV of the Fermi level it is lowest (0.41) at +0.35 eV."]}, "run_times": {"this_property": ["Our DFT code, r²SCAN single point with density of states (12 atoms, 9×9×9 k-mesh, 16×16×16 k-mesh for the density of states, spin-polarised): 3.2 min on 16 vCPUs (Intel Xeon)."]}}